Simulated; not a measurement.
{"step": "SiH2F* → SiH2* + F*", "face": "TaSi₂(10-12)", "about": "Part of a network of reactions for the thermal atomic layer deposition of TaSi2 on itself. The slab was cut from the crystal at rev-vdW-DF2's lattice (a = 4.800, c = 6.586 Å), and is 7.6 Å thick, with its lowest 52% of atoms held and Si outermost. In rev-vdW-DF2 it had the lowest surface energy of 24 endings of 6 low-index faces that aren't polar, each in its smallest cell, at chemical potentials midway between those of the film's equilibria with its two neighbouring solids. In rev-vdW-DF2's tests of this slab with Cl, CO and an adatom, a finer k-mesh than the energies' moved an energy of adsorption by up to 0.009 eV (0.6%), a wider cell (where the site was the same) by 0.01 eV (0.7%), and more held layers by 0.06 eV (3.8%), where the percentages are of those energies' mean size.", "method": "Plane-wave PAW DFT in our DFT code. rev-vdW-DF2 made the structures and vibrations, from starts that learned potentials proposed, and r²SCAN+rVV10, optB88-vdW and RPBE are single points on those structures. optB88-vdW is close kin to rev-vdW-DF2, so their agreement shows little, and RPBE has no dispersion, so it binds large fragments too weakly. A star marks what is adsorbed. Each fragment is alone in its cell on a clean face, where a film that grows is crowded and rough. Energies are electronic, with no zero-point energy unless they say so. The slab is Ta27Si60, with its lowest 45 atoms held, in a cell of 1.53 nm² by 22.5 Å, with a dipole correction. Its k-mesh is 2×2 shifted for structures and 3×3 shifted for energies, which are extrapolated from a Gaussian smearing of 0.2 eV. Each energy had a search for lower electronic states. rev-vdW-DF2's also tested for a magnet, and the other methods have spin only where it found one. Wavenumbers are with the slab held still, so by the reduced mass the stretch of a bond to one of its atoms is too low, by up to about half where that atom is much the lighter. Reactants and products are each at their lowest found, and apart, from runs that aren't among those timed here. Atoms count as bonded within 1.22 times the sum of their covalent radii plus 0.1 Å, and hollows of different stacking aren't told apart.", "search": "The learned potential PET-MAD began 18 scans and 40 guesses with the bonds half made, and refined the lowest, which it also tried at 24 other places. DFT tried 3 of the lowest paths, and a lower one may exist. Moves between sites and conformers are taken to be faster than the step. One calculator jumped between all these structures, which is the likely cause of any warning on its trajectory's energy.", "known_errors": ["Against 15 barriers of small molecules on Ru, Rh, Ir and NiAl, derived from measurements (three are those of functionals that match molecular beams, one of them RPBE), the mean absolute error was 0.41 eV (46% of the mean size) in rev-vdW-DF2, 0.50 (55%) in r²SCAN+rVV10, 0.35 (39%) in optB88-vdW and 0.16 (18%) in RPBE. On average rev-vdW-DF2 put the 7 from the gas 0.56 eV (77%) too low, the 5 splittings on the surface 0.29 eV (31%) too low and the 3 recombinations 0.28 eV (22%) too high. In rev-vdW-DF2, 29 differences between them of over 0.2 eV (0.87 on average) were 58% off, and 86% had the right sign. So rev-vdW-DF2 missed our pass mark (0.2 eV and 25%, with differences under 50% off and 85% right in sign). RPBE met it. Trends between faces are barely tested. No measured case had a halogen, a precursor or a large ligand, or was on Mo or a silicide.", "A random 162 steps were searched again on PET-MAD alone, about three times as hard and from another seed. In rev-vdW-DF2 its top was over 0.1 eV lower (about 14% of a typical barrier) in 24, and that much higher in 11. Only 10 of the lower ones were converged saddles that lead to the products, and those were at most 0.5 eV lower.", "As a test of the program alone, VASP made r²SCAN+rVV10 single points on the same structures for 1099 steps of smaller fragments without spin. Its barriers differed from our DFT code's by a mean 0.004 eV (0.6% of their mean size), and by at most 0.03."], "outcome": "The top is a saddle that was converged on DFT's forces, with a negative curvature along its mode. DFT relaxations from its two sides gave the structures before and after it. Those could stop at 0.05 eV/Å, so either may be a shelf and no true minimum.", "top_above_the_reactants_eV": {"rev-vdW-DF2": 0.24, "r²SCAN+rVV10": 0.35, "optB88-vdW": 0.27, "RPBE": 0.36, "range": "0.12 eV, 39% of their mean size (0.11 eV without RPBE)"}, "reaction_energy_eV": {"rev-vdW-DF2": -0.08, "r²SCAN+rVV10": -0.04, "optB88-vdW": 0.03, "RPBE": -0.1, "range": "0.13 eV, of values near zero (0.11 eV without RPBE)", "signs": "too near zero to tell"}, "rates": {"about": "By transition-state theory, at kT/h over the highest in free energy of the top and the two sides, with no tunnelling, diffusion or count of equivalent paths. Where two fragments meet, a constant is per site, and is to be multiplied by both coverages. The adsorbate's atoms vibrate harmonically on a rigid slab, with imaginary modes and those under 50 cm⁻¹ raised to that, which understates the entropy of what is loosely bound.", "°C": [200, 300, 400], "forward": {"rev-vdW-DF2_zero_point_change_to_the_top_eV": -0.02, "rev-vdW-DF2_prefactor_over_the_top_at_300_°C_per_s": "2.0e+12", "log10_rate_constant_per_s": {"rev-vdW-DF2": [9.9, 10.4, 10.7], "r²SCAN+rVV10": [8.8, 9.4, 9.9], "optB88-vdW": [9.6, 10.1, 10.4], "RPBE": [8.7, 9.3, 9.8], "range": [1.2, 1.1, 0.9], "range_without_RPBE": [1.1, 1.0, 0.8]}}, "backward": {"rev-vdW-DF2_zero_point_change_to_the_top_eV": 0.03, "rev-vdW-DF2_prefactor_over_the_top_at_300_°C_per_s": "2.8e+12", "log10_rate_constant_per_s": {"rev-vdW-DF2": [8.7, 9.3, 9.8], "r²SCAN+rVV10": [8.0, 8.8, 9.3], "optB88-vdW": [9.5, 10.0, 10.4], "RPBE": [7.2, 8.1, 8.7], "range": [2.3, 1.9, 1.7], "range_without_RPBE": [1.5, 1.2, 1.1]}}}, "in_rev-vdW-DF2": {"apart": {"SiH2F*": "Si to 1 Si and 1 Ta; H to 1 Ta", "F*": "F to 1 Si", "SiH2*": "Si to 2 Si and 2 Ta; H to 1 Ta"}, "along_the_path": {"before": {"eV_against_the_top_on_the_structures_mesh": -0.04, "parting_F1–Si2_Å": 1.67, "bonded": "Si to 1 Si and 2 Ta; H to 1 Ta"}, "top": {"eV_against_the_top_on_the_structures_mesh": 0.0, "parting_F1–Si2_Å": 1.79, "bonded": "F to 1 Si; Si to 1 Si and 2 Ta; H to 1 Ta"}, "after": {"eV_against_the_top_on_the_structures_mesh": -0.29, "parting_F1–Si2_Å": 3.17, "bonded": "F to 1 Si; Si to 2 Si and 2 Ta; H to 1 Ta"}}, "at_the_top": {"bonds_to_the_slab_Å": {"F1–Si(s)": [2.05], "Si2–Ta(s)": [2.59, 2.7], "Si2–Si(s)": [2.8], "H3–Ta(s)": [1.93]}, "own_bonds_Å": {"F1–Si2": 1.79, "Si2–H3": 1.64, "Si2–H4": 1.49}, "bader_charge_e": -0.71, "bader_charges_e": {"F1": -0.89, "Si2": 1.44, "H3": -0.63, "H4": -0.64}, "work_function_eV": {"clean": 4.94, "with_it": 4.91}, "d_band_centre_of_the_bonded_atoms_when_clean_eV": 0.59, "largest_move_of_a_slab_atom_Å": 1.2, "wavenumbers_cm-1": "52i 127 158 210 302 480 514 673 775 1369 1460 2149", "structure_Å": "F1 0.00 0.00 1.53; Si2 0.89 1.29 0.68; H3 2.19 0.31 0.63; H4 1.15 2.12 1.89; Si(s) -0.89 -0.70 -0.18; Ta(s) -0.38 1.75 -1.54; Ta(s) 2.72 0.65 -1.19"}}, "notes_on_the_results": {"doubts": ["The top moves an atom of the slab by 1.2 Å, so it doesn't simply lie on the face as that was cut."]}, "run_times": ["a search for a fragment's poses with the learned potential PET-MAD (91 atoms): 133 s on 16 vCPUs (AMD EPYC).", "a search for a step's saddles with the learned potential PET-MAD (91 atoms): 369 s on 16 vCPUs (AMD EPYC).", "rev-vdW-DF2 search for a saddle and its ends in our DFT code, with the learned potential PET-MAD choosing the steps (91 atoms): 606 s on 16 vCPUs (AMD EPYC).", "rev-vdW-DF2 relaxation of a slab in our DFT code (87 atoms): 36 s on 16 vCPUs (AMD EPYC).", "rev-vdW-DF2 single point on a slab in our DFT code, with a search for lower electronic states, 3 runs (87 to 91 atoms): 24 to 279 s each on 16 vCPUs (AMD EPYC).", "r²SCAN+rVV10 single point on a slab in our DFT code, with a search for lower electronic states, 2 runs (87 to 91 atoms): 109 to 140 s each on 16 vCPUs (AMD EPYC).", "optB88-vdW single point on a slab in our DFT code, with a search for lower electronic states, 2 runs (87 to 91 atoms): 45 to 54 s each on 16 vCPUs (AMD EPYC).", "RPBE single point on a slab in our DFT code, with a search for lower electronic states, 2 runs (87 to 91 atoms): 39 to 43 s each on 16 vCPUs (AMD EPYC).", "rev-vdW-DF2 force constants of an adsorbate by finite differences in our DFT code (91 atoms): 342 s on 16 vCPUs (AMD EPYC)."]}